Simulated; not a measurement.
{"formula": "AgSbCl6", "space_group": "C2/m", "property": "refractive index and optical absorption", "method": {"name": "r²SCAN+rVV10 by independent particles, moved to HSE06's gap, without excitons, local fields, phonons or spin–orbit coupling", "program": "dft", "known_error": "In our tests on 54 crystals with direct gaps over 1.2 eV, it missed the refractive index measured below the gap by 3% on average, while Abbe numbers were about a quarter too high, and absorption near the edge was often only half the measured."}, "notes": ["Local fields would lower the index and the absorption most for light polarised perpendicular to its layers. In our tests on four layered semiconductors, that index less the one within the layers was 0.2 to 0.6 too high, so a large birefringence may be half the real one, and a small one many times too small or of the wrong sign. If p, d or f levels of Sb form a band edge, spin–orbit coupling mixes them, which can brighten a weak or forbidden transition, though not one that parity forbids, and can shrink the spread between polarisations.", "The onsets share the error of HSE06's gap. In our tests on 80 compounds of Cu or Ag, HSE06 missed the measured gap by 0.35 eV on average, and was usually too narrow.", "Coordinates of k are in the reciprocal axes of the conventional cell.", "The remaining notes are on the crystal's structure and ground state.", "r²SCAN+rVV10 puts Cu's and Ag's filled d levels too high, so such a compound's gap is typically 1 to 2 eV too narrow, and can close."], "caution": "Some of these results are doubtful; see the notes after them.", "values": {"refractive_index_at_long_wavelengths": 2.04, "electronic_permittivity": 4.15, "refractive_index_at_589_nm": 2.19, "refractive_index_at_589_nm_by_polarisation": {"along b": 1.99, "at 53° from c": 2.05, "at 35° from a": 2.49}, "birefringence_at_long_wavelengths": 0.302, "birefringence_at_589_nm": 0.498, "abbe_number": null, "onset_of_direct_absorption_at_1_per_μm_eV": 3.08, "onset_above_band_gap_eV": 1.06, "onset_of_direct_absorption_at_10_per_μm_eV": 3.12, "direct_absorption_at_589_nm_per_μm": 0, "efficiency_of_an_ideal_solar_cell_0.5_μm_thick_by_direct_absorption_percent": 7.9}, "structure": {"cell": {"a": 6.429, "b": 10.663, "c": 6.267, "beta": 107.64}, "sites": [["Ag", "2a", 0, 0, 0], ["Sb", "2d", 0, 0.5, 0.5], ["Cl", "4i", 0.2593, 0, 0.7245], ["Cl", "8j", 0.2184, 0.3396, 0.7372]], "relaxed_in": "r²SCAN+rVV10", "starting_structure": "a calculated one from the Open Quantum Materials Database"}, "ground_state": {"method": "r²SCAN+rVV10", "program": "dft", "energy_above_hull_meV_per_atom": 17, "magnetic_order": "none"}, "notes_on_the_results": {"notes": ["Every transition is moved up by 0.94 eV, which makes the least direct gap 2.18 eV, as in HSE06. The band gap in HSE06 is 2.02 eV, and without phonons nothing is absorbed between the two.", "The transition across r²SCAN+rVV10's least direct gap, at a point near k = (0.2, 0, −0.19), is forbidden or nearly so: its Kane energy 2|p|²/m is under 0.01 eV. No transition at that point up to 3.0 eV higher has a mean Kane energy of 1 eV.", "Direct absorption that is under 1 per μm, but can still matter in a thick piece, begins at the least direct gap of 2.18 eV.", "Some polarisation reaches 1 per μm at 2.27 eV, but from 2.74 to 3.07 eV none does, and only at 3.16 eV do they all. The first polarisation lies perpendicular to the bc plane and the last along b, 90° apart. In between, the strongest absorption falls back to 0.03 per μm, at 3.04 eV.", "Up to 9 eV, the mean ε₂, smoothed by 0.1 eV, has peaks of 7.5 at 3.2 eV and 6.6 at 7.5 eV.", "The mean index rises by 0.1574 from 656 to 486 nm, for an Abbe number of 7.5, which doesn't count, since the crystal absorbs at or near those wavelengths.", "Sunlight (AM1.5G) offers 14.1 mA/cm² above the band gap of 2.02 eV, of which a film 500 nm thick on a mirror, with no reflection at its front, absorbs 5.1 by direct transitions. With only the radiative loss of a perfect absorber with that gap, a film's efficiency would be 7.9%.", "A weaker band lies below the main absorption, and the onset at 1 per μm may be either's.", "The remaining notes are on the crystal's structure and ground state.", "The crystal lies 17 meV per atom above another structure of this formula, one built by analogy with a form of NaSbCl₆, in space group P4_2/m."]}, "run_times": {"this_property": ["HSE06 single point with band energies (8 atoms, 84 k-points, bands at 9 k-points): 28 s on 16 vCPUs (Intel Xeon).", "r²SCAN+rVV10 single point with independent-particle optics (8 atoms, 84 k-points, 76 bands, k·p interpolation between the k-points): 47 s on 4 vCPUs (Intel Xeon).", "r²SCAN+rVV10 single point with independent-particle optics (8 atoms, 84 k-points, 1 k-point for the optics, 13 empty bands): 31 s on 4 vCPUs (Intel Xeon).", "Together these used 13 vCPU-minutes."]}}